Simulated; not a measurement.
{"formula": "MnRh2Zn", "space_group": "Fm-3m", "property": "relaxed structure and formation energy", "method": {"name": "r²SCAN", "program": "dft", "known_error": "On magnetic metals in our tests, it missed measured formation enthalpies by 0.08 eV per atom and volumes by 2% on average. Its competing phases and elements may have used any of our builds. Put on one zero, their energies agreed within 0.13 meV per atom in nine of ten, but about one magnetic run in fifty ended in another state."}, "notes": ["A learned potential took the relaxation's first steps, and DFT finished it. No distortion of lower symmetry was looked for, except any that an order of spins or orbitals brings, so the crystal may be unstable against one.", "The hull is built from a list of measured and predicted phases of these elements, in the same method. Most of those were relaxed by a learned potential and then loosely by DFT, which in a few left the potential's cell as it was.", "In our tests the cohesive energies of 22 transition metals missed by 0.4 eV per atom on average, and a compound carries its elements' errors in proportion.", "The states at the Fermi level are averaged over about 0.1 eV.", "The formation energy is relative to antiferromagnetic δ-Mn (lower in r²SCAN than its usual form), fcc Rh and hcp Zn.", "Our list of phases has no other structure of this formula, so none was compared.", "The relaxed crystal is itself among the listed phases, one from the Materials Project.", "r²SCAN can give a metal moments that are too large, or that the real one lacks, and can choose the wrong order."], "caution": "Some of these results are doubtful; see the notes after them.", "structure": {"cell": {"a": 6.003}, "sites": [["Mn", "4a", 0, 0, 0], ["Rh", "8c", 0.25, 0.25, 0.25], ["Zn", "4b", 0.5, 0.5, 0.5]], "relaxed_in": "r²SCAN", "before_relaxation": {"source": "a calculated one from the Open Quantum Materials Database", "space_group": "Fm-3m", "cell": {"a": 6.029}, "sites": [["Mn", "4a", 0, 0, 0], ["Rh", "8c", 0.25, 0.25, 0.25], ["Zn", "4b", 0.5, 0.5, 0.5]]}}, "values": {"formation_energy_eV_per_atom": -0.462, "energy_above_hull_meV_per_atom": 0, "cohesive_energy_eV_per_atom": 4.36, "band_gap_eV": 0.0, "states_at_fermi_level_per_eV_per_atom": 0.6, "unenhanced_sommerfeld_coefficient_mJ_per_K2_per_mol_of_atoms": 1.41, "density_g_per_cm3": 10.01, "volume_Å3_per_atom": 13.52, "magnetic_order": "antiferromagnetic", "kind_of_order_is_decided_in_this_method": true, "net_moment_μB_per_formula_unit": 0.0, "dimensions_of_bonding": 3, "is_polar": false, "nearest_neighbours_Å": {"Mn–Rh": 2.6, "Rh–Zn": 2.6}, "neighbours": {"Mn": "8 Rh at 2.60 Å and 6 Zn at 3.00 Å", "Rh": "4 Mn at 2.60 Å, 4 Zn at 2.60 Å and 6 Rh at 3.00 Å", "Zn": "8 Rh at 2.60 Å and 6 Mn at 3.00 Å"}, "lowest_mixture_of_other_formulas": [{"formula": "MnRh6Zn5", "space_group": "Cmmm", "share_of_atoms": 0.6, "formation_energy_eV_per_atom": -0.447, "structure_is_from": "Alexandria"}, {"formula": "MnRh", "space_group": "Pm-3m", "share_of_atoms": 0.4, "formation_energy_eV_per_atom": -0.42, "structure_is_from": "the Materials Project"}], "energy_above_that_mixture_meV_per_atom": -25}, "notes_on_the_results": {"notes": ["In its magnetic order, a distortion strains the crystal by up to 0.2%, which is averaged out in the structure that is given."]}, "run_times": {"relaxation_and_ground_state": ["The learned potential PET-OMat, first guess at the structure, which DFT may not use (4 atoms): 9 s on 4 vCPUs (Intel Xeon).", "r²SCAN single point, 7 runs (spin-polarised): from 5 s (4 atoms, 9×9×9 k-mesh, light settings) to 20 s (8 atoms, 864 k-points) on 4 vCPUs (AMD EPYC), summing to 77 s.", "r²SCAN single point (16 atoms, 256 k-points, spin-polarised, light settings): 8 s on 16 vCPUs (AMD EPYC).", "r²SCAN relaxation (4 atoms, 9×9×9 k-mesh, spin-polarised, 5 steps): 9 s on 4 vCPUs (AMD EPYC).", "r²SCAN relaxation, 2 runs (spin-polarised): 9 s (4 atoms, 16×16×16 k-mesh, 4 steps) and 9 s (8 atoms, 392 k-points, 5 steps) on 16 vCPUs (AMD EPYC).", "r²SCAN single point with band energies (8 atoms, 864 k-points, bands at 213 k-points, spin-polarised): 15 s on 16 vCPUs (AMD EPYC).", "Together these used 17 vCPU-minutes."]}}